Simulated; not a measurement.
{"formula": "Mg3Ag4Al", "space_group": "R-3m", "property": "relaxed structure and formation energy", "method": {"name": "r²SCAN", "program": "dft", "known_error": "On alloys and other crystals with few anions or none in our tests, it missed measured formation enthalpies by 0.05 eV per atom and volumes by 1.5% on average. Its competing phases and elements may have used one too. Put on one zero, their energies agreed within 0.13 meV per atom in nine of ten, but about one magnetic run in fifty ended in another state."}, "notes": ["A learned potential took the relaxation's first steps, and DFT finished it. No distortion of lower symmetry was looked for, except any that an order of spins or orbitals brings, so the crystal may be unstable against one.", "The hull is built from a list of measured and predicted phases of these elements, in the same method. Most of those were relaxed by a learned potential and then loosely by DFT, which in a few left the potential's cell as it was.", "In our tests the cohesive energies of 22 transition metals missed by 0.4 eV per atom on average, and a compound carries its elements' errors in proportion.", "The states at the Fermi level are averaged over about 0.1 eV.", "A label such as Mg1 counts that element's sites, in the structure's order.", "The formation energy is relative to hcp Mg, fcc Ag and fcc Al."], "structure": {"cell": {"a": 4.614, "c": 22.659}, "sites": [["Mg", "3a", 0, 0, 0], ["Mg", "6c", 0, 0, 0.2504], ["Ag", "6c", 0, 0, 0.1273], ["Ag", "6c", 0, 0, 0.3779], ["Al", "3b", 0, 0, 0.5]], "relaxed_in": "r²SCAN", "before_relaxation": {"source": "a calculated one, made by putting other elements into a structure from the Materials Project or the Crystallography Open Database and relaxing it with the learned potential PET-OMat", "space_group": "R-3m", "cell": {"a": 4.658, "c": 22.916}, "sites": [["Mg", "3a", 0, 0, 0], ["Mg", "6c", 0, 0, 0.2511], ["Ag", "6c", 0, 0, 0.1272], ["Ag", "6c", 0, 0, 0.378], ["Al", "3b", 0, 0, 0.5]]}}, "values": {"formation_energy_eV_per_atom": -0.184, "energy_above_hull_meV_per_atom": 3, "cohesive_energy_eV_per_atom": 2.71, "band_gap_eV": 0.0, "states_at_fermi_level_per_eV_per_atom": 0.23, "unenhanced_sommerfeld_coefficient_mJ_per_K2_per_mol_of_atoms": 0.55, "density_g_per_cm3": 6.34, "volume_Å3_per_atom": 17.41, "magnetic_order": "none", "dimensions_of_bonding": 3, "is_polar": false, "nearest_neighbours_Å": {"Ag–Al": 2.77, "Mg–Ag": 2.79}, "neighbours": {"Mg1": "8 Ag (6 at 2.85 and 2 at 2.88 Å) and 6 Mg at 3.26 Å", "Mg2": "8 Ag at 2.79 to 2.89 Å, 3 Mg at 3.26 Å and 3 Al at 3.27 Å", "Ag1": "5 Mg (1 at 2.79, 3 at 2.85 and 1 at 2.88 Å), 3 Al at 2.81 Å and 6 Ag (3 at 3.21 and 3 at 3.26 Å)", "Ag2": "1 Al at 2.77 Å, 7 Mg (3 at 2.80, 3 at 2.85 and 1 at 2.89 Å) and 6 Ag (3 at 3.26 and 3 at 3.34 Å)", "Al": "8 Ag (2 at 2.77 and 6 at 2.81 Å) and 6 Mg at 3.27 Å"}, "lowest_mixture_of_other_formulas": [{"formula": "Mg5Ag6Al", "space_group": "Immm", "share_of_atoms": 0.75, "formation_energy_eV_per_atom": -0.197, "structure_is_from": "Alexandria"}, {"formula": "MgAg2Al", "space_group": "Fm-3m", "share_of_atoms": 0.25, "formation_energy_eV_per_atom": -0.158, "structure_is_from": "the Materials Project"}], "energy_above_that_mixture_meV_per_atom": 3}, "notes_on_the_results": {"notes": ["Another structure of this formula, one from Alexandria in space group I4/mmm, lies 2 meV per atom below the crystal, which counts as a tie, and has nearly the same volume.", "No lower state came from starting with parallel spins."]}, "run_times": {"relaxation_and_ground_state": ["The learned potential PET-MAD, first guess at the structure, which DFT may not use (8 atoms): 10 s on 4 vCPUs (AMD EPYC).", "r²SCAN single point, 5 runs (8 atoms): from 8 s (256 k-points, light settings) to 15 s (864 k-points) on 4 vCPUs (AMD EPYC), summing to 59 s.", "r²SCAN relaxation (8 atoms, 256 k-points, 4 steps): 15 s on 4 vCPUs (AMD EPYC).", "r²SCAN single point with band energies (8 atoms, 392 k-points, bands at 154 k-points): 22 s on 4 vCPUs (AMD EPYC).", "Together these used 7.1 vCPU-minutes."]}}